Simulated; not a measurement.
{"formula": "Ti4FeRu", "space_group": "Amm2", "property": "magnetic moments under pressure", "method": {"name": "r²SCAN, from cells of slightly less and more volume with the shape and atoms relaxed, at 0 K", "program": "dft", "known_error": "In our tests of r²SCAN on three strongly magnetic metals, the net moment's fall with pressure was within 12% of the measured one in two of them, but three times too small in YFe₂, and in 29 crystals whose d ln m/d ln V was 1 or more, another meta-GGA found no magnetic order in half, and typically differed by a factor of two in the rest."}, "notes": ["The remaining notes are on the crystal's structure and ground state.", "r²SCAN puts the magnetic metals Cr, Fe and Co too low in energy beside many of their compounds, so one that has been made can seem unstable, most of all where that element is among its competing phases.", "r²SCAN can give a metal moments that are too large, or that the real one lacks, and can choose the wrong order."], "caution": "The crystal's structure or ground state is in some doubt; see the notes after the results.", "structure": {"cell": {"a": 4.393, "b": 3.075, "c": 13.169}, "sites": [["Ti", "2a", 0, 0, 0], ["Ti", "2a", 0, 0, 0.3075], ["Ti", "2b", 0.5, 0, 0.1502], ["Ti", "2b", 0.5, 0, 0.4663], ["Fe", "2a", 0, 0, 0.6505], ["Ru", "2b", 0.5, 0, 0.81]], "relaxed_in": "r²SCAN", "starting_structure": "a calculated one from the Open Quantum Materials Database"}, "values": {"log_moment_slope_with_log_volume": 5.65, "hydrostatic_bulk_modulus_GPa": 146}, "ground_state": {"method": "r²SCAN", "program": "dft", "energy_above_hull_meV_per_atom": 28, "magnetic_order": "antiferromagnetic", "kind_of_order_is_decided_in_this_method": false}, "notes_on_the_results": {"notes": ["With 2% less and more volume (steps of 0.02 in ln V), and the shape and atoms relaxed, in the same magnetic order, the pressure changes by +3.02 and −2.80 GPa, which is a bulk modulus of 146 GPa. Each 1% of volume changes a by 0.35%, b by 0.34% and c by 0.31%.", "The integral of the spin density's size, which is 0.50 μB per atom, changes by −11.83% when squeezed and by +10.77% when stretched, so d ln m/d ln V is 5.65.", "The remaining notes are on the crystal's structure and ground state.", "The magnetic order is undecided, since the lowest states are too close to rank with confidence."]}, "run_times": {"this_property": ["r²SCAN relaxation in a fixed cell, 6 runs (12 atoms, 486 k-points, spin-polarised): from 64 s (1 step) to 1.7 min (4 steps) on 16 vCPUs (AMD EPYC), summing to 8.6 min."]}}